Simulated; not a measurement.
{"formula": "Ti3VO7", "space_group": "P1", "property": "random alloy", "of": {"alloy": "(Ti1-xVx)4O7", "x": 0.25}, "method": {"name": "r²SCAN+U (U = 1.4 eV on Ti and 1 eV on V) on a special quasirandom cell of 44 atoms, at 0 K and without the entropy of mixing; the gap is HSE06's without spin–orbit coupling, from that cell's highest filled level to its lowest empty one", "program": "The DFT code, and icet 4.0 for the arrangement", "known_error": "In our tests on seven magnetic oxides of Ti or V, HSE06's gap was 0.9 to 2.2 eV wider than the measured one."}, "notes": ["The gap is that of one small arrangement, whose outermost levels may lie on a few atoms, so it can differ in a larger cell.", "HSE06 can hold up the moments of an open d shell, and open a false gap in a compound that is really a metal, or make a real gap far too wide.", "r²SCAN+U can choose the wrong magnetic order for an end member, or give one to a crystal that really has none.", "The cell holds only 4 V atoms, so it is a rough stand-in for a random alloy.", "In so small a cell the nearest of the shared sites are filled in an ordered way, and not at random.", "V could take 8 kinds of site, and which it prefers wasn't sought.", "The formation energy is relative to Ti's fitted energy, V's fitted energy and O₂'s fitted energy.", "The TiO₂ on the hull lies 8 meV per atom below its usual form, which is in space group P4_2/mnm (COD 9001681)."], "caution": "Some of these results are doubtful; see the notes after them.", "structure": {"cell": {"a": 5.599, "b": 6.947, "c": 7.096, "alpha": 64.16, "beta": 71.48, "gamma": 75.65}, "sites": [[{"Ti": 0.75, "V": 0.25}, "1a", 0, 0, 0], [{"Ti": 0.75, "V": 0.25}, "1a", 0.0087, 1, 0.5002], [{"Ti": 0.75, "V": 0.25}, "1a", 0.0867, 0.5342, 0.3312], [{"Ti": 0.75, "V": 0.25}, "1a", 0.0973, 0.5275, 0.8358], [{"Ti": 0.75, "V": 0.25}, "1a", 0.4571, 0.7375, 0.3502], [{"Ti": 0.75, "V": 0.25}, "1a", 0.4771, 0.7384, 0.8473], [{"Ti": 0.75, "V": 0.25}, "1a", 0.5693, 0.2618, 0.6758], [{"Ti": 0.75, "V": 0.25}, "1a", 0.5636, 0.262, 0.1822], ["O", "1a", 0.0751, 0.6807, 0.0245], ["O", "1a", 0.1087, 0.8514, 0.2862], ["O", "1a", 0.1981, 0.2605, 0.3248], ["O", "1a", 0.2475, 0.4666, 0.5715], ["O", "1a", 0.315, 0.8028, 0.6146], ["O", "1a", 0.3747, 0.015, 0.8491], ["O", "1a", 0.4508, 0.4154, 0.8869], ["O", "1a", 0.4862, 0.5863, 0.1494], ["O", "1a", 0.6341, 0.9802, 0.1744], ["O", "1a", 0.6747, 0.1708, 0.4356], ["O", "1a", 0.7457, 0.5327, 0.456], ["O", "1a", 0.8205, 0.7334, 0.7227], ["O", "1a", 0.8829, 0.1092, 0.7409], ["O", "1a", 0.923, 0.2999, 0.0055]], "relaxed_in": "r²SCAN+U", "starting_structure": "one between the relaxed Ti4O7 and V4O7, both begun in the structure of Ti4O7, which is a measured one from the Crystallography Open Database"}, "values": {"band_gap_eV": 1.04, "mixing_energy_meV_per_atom": -37.6, "interaction_parameter_eV_per_shared_site": -0.551, "formation_energy_eV_per_atom": -3.093, "net_spin_moment_μB_per_atom": 0.27, "mean_sizes_of_spin_moments_in_atomic_spheres_μB": {"Ti": 0.21, "V": 1.63}, "density_g_per_cm3": 4.36, "volume_Å3_per_atom": 10.62, "volume_above_vegards_law_percent": 0.1}, "ground_state": {"method": "r²SCAN+U", "program": "dft", "energy_above_hull_meV_per_atom": 28}, "notes_on_the_results": {"notes": ["Among measured and predicted phases the hull is of TiO2 (I4_1/amd) and TiVO3 (R-3), and lies 66 meV per atom below the end members in this structure, from which the mixing energy is taken.", "The cell's spins were started in the ferromagnetic order that was found for V4O7, with its ions' orbitals filled as in the end members. Another cell, which was started in Ti4O7's order, gave a mixing energy of −37.3 meV per atom, at x = 0.25. No other start was tried, so a lower state may exist, and a real alloy's spins may be disordered. The mixing energy is taken from each end member's own lowest state, which for Ti4O7 is antiferromagnetic.", "A U can give moments to a compound with one d electron that really has none, as it does the metal SrVO₃, and VO₂, whose ions really pair. An end member here has similarly small moments, so the alloy's values may share that doubt.", "The structure is the supercell's average, in Ti4O7's symmetry, and the atoms lie up to 0.08 Å from its sites. A learned potential took the relaxation's first steps, and DFT finished it."]}, "run_times": {"this_property": ["The learned potential PET-MAD, first guess at the structure, which DFT may not use (22 atoms): 12 s on 4 vCPUs (AMD EPYC).", "r²SCAN+U single point, 54 runs: from 8 s (22 atoms, 36 k-points, spin-polarised) to 2.7 min (88 atoms, 25 k-points, spin-polarised, light settings) on 16 vCPUs, summing to 48 min.", "r²SCAN+U search for the lowest filling of the orbitals, 2 runs (22 atoms, 12 k-points, spin-polarised, light settings): 52 s to 2.9 min each on 4 vCPUs (AMD EPYC).", "r²SCAN+U search for the lowest filling of the orbitals, 3 runs (44 atoms, 8 k-points, spin-polarised, light settings): 28 s to 2.4 min each on 16 vCPUs, summing to 3.4 min.", "r²SCAN+U relaxation, 7 runs: from 30 s (22 atoms, 80 k-points, spin-polarised, 2 steps) to 2.7 min (22 atoms, 175 k-points, spin-polarised, 12 steps) on 16 vCPUs, summing to 11 min.", "r²SCAN+U single point with band energies, 2 runs (44 atoms, 96 k-points, spin-polarised): 2.9 min (bands at 61 k-points) and 4.7 min (bands at 189 k-points) on 16 vCPUs (AMD EPYC).", "The learned potential PET-OMat, first guess at the structure, which DFT may not use (44 atoms): 14 s on 4 vCPUs (Intel Xeon).", "r²SCAN+U single point, 61 runs: from 11 s (44 atoms, 12 k-points, spin-polarised, light settings) to 4.9 min (44 atoms, 96 k-points, spin-polarised) on 16 vCPUs, summing to 89 min.", "r²SCAN+U relaxation, 15 runs (spin-polarised): from 2.9 min (44 atoms, 45 k-points, 8 steps) to 16 min (88 atoms, 24 k-points, 10 steps) on 16 vCPUs (Intel Xeon), summing to 94 min.", "r²SCAN+U single point with band energies, 4 runs (spin-polarised): from 83 s (22 atoms, 175 k-points, bands at 53 k-points) to 8.5 min (44 atoms, 96 k-points, bands at 192 k-points) on 16 vCPUs (Intel Xeon), summing to 20 min.", "The learned potential PET-OMat, relaxations of the shaken end members, with the choice of their supercell (44 atoms): 49 s on 4 vCPUs (AMD EPYC).", "icet and the learned potential PET-OMat, search for a special quasirandom structure, and its relaxation to start DFT from (44 atoms): 70 s on 4 vCPUs (AMD EPYC).", "r²SCAN+U relaxation, unconverged, 2 runs (44 atoms, 45 k-points, spin-polarised): 2.9 min (7 steps) and 10 min (6 steps) on 16 vCPUs.", "HSE06 single point with band energies (44 atoms, 18 k-points, bands at 4 k-points, spin-polarised): 1.9 min on 32 vCPUs (AMD EPYC).", "Together these used 78 vCPU-hours.", "Its runs, timed or not, include those on its pure end members."]}}